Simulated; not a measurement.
{"formula": "LaZn3Ge2", "space_group": "C2/m", "property": "Bader charges", "method": {"name": "r²SCAN, with Bader's analysis of the density", "program": "our DFT code", "known_error": "In our tests on over 100 crystals, our DFT code's and VASP's mean charges of an element differed by 0.01 e in the median, and by about 0.3 e at most, in perchlorates, where our DFT code's match a calculation with all the electrons."}, "notes": ["Sites are numbered by element in the order of the structure's list, and are given only where an element's atoms differ by 0.05 e or more.", "A Bader charge is not an oxidation state: in a salt it's usually smaller, and in an alloy it also counts how the atoms share the space.", "Our own script averages the atoms' charges, and gives any maximum of the density on a bond between two like atoms of a non-metal or metalloid to those atoms.", "Electrons between the atoms, as in an electride, count as an atom's unless the density has a maximum there."], "structure": {"cell": {"a": 16.181, "b": 4.139, "c": 7.701, "beta": 116.66}, "sites": [["La", "4i", 0.1445, 0, 0.0527], ["Zn", "4i", 0.0444, 0, 0.3949], ["Zn", "4i", 0.3124, 0, 0.5457], ["Zn", "4i", 0.4048, 0, 0.3285], ["Ge", "4i", 0.2032, 0, 0.702], ["Ge", "4i", 0.4814, 0, 0.8181]], "relaxed_in": "r²SCAN", "starting_structure": "a calculated one from the Alexandria database"}, "values": {"mean_charges_e": {"La": 1.46, "Zn": 0.09, "Ge": -0.87}, "charges_of_unlike_sites_e": {"Zn1": 0.08, "Zn2": 0.12, "Zn3": 0.07, "Ge1": -0.93, "Ge2": -0.81}, "mean_basin_volumes_Å3": {"La": 23.3, "Zn": 15.5, "Ge": 22.8}}, "ground_state": {"method": "r²SCAN", "program": "our DFT code", "energy_above_hull_meV_per_atom": 114, "magnetic_order": "none"}, "run_times": {"this_property": ["Our DFT code, r²SCAN single point with Bader charges (12 atoms, 384 k-points): 26 s on 16 vCPUs (Intel Xeon)."]}}